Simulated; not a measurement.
{"formula": "MoCl5", "space_group": "P-1", "property": "magnetic ordering temperature, exchange couplings and magnons", "method": {"name": "r²SCAN+U+rVV10 (U = 2.7 eV on Mo) fit to collinear orders' energies, with a classical Monte Carlo", "program": "The DFT code and UppASD 6.0.2", "known_error": "On oxides and fluorides with a U it was mostly too low, and came within a quarter of the measured ordering temperature for 7 of 9 in our first test but only 1 of 11 in a second, where it gave 0.1 to 2 times the measured one, and it was far too high for a ferromagnetic iodide."}, "notes": ["These values belong to the calculated collinear order, which may well not be the real one, and another order would have others.", "The couplings are from the energies of collinear orders, with the relaxed crystal held. 22 runs were made, in cells of up to 24 atoms. The k-meshes have 36 to 80 points.", "The Curie–Weiss temperature is much rougher than an ordering temperature, and can have the wrong sign where couplings compete.", "A coupling's neighbours are the number of such pairs that an atom of its first site has, on average.", "With the same couplings, quantum spins S would have mean-field and Curie–Weiss temperatures (S + 1)/S times as large as these classical ones.", "With a U the couplings and magnons may still be too strong. Classical spins order too low, which can hide that in the temperature.", "The remaining notes are on the crystal's structure and ground state.", "r²SCAN+U+rVV10 can choose the wrong magnetic order, or give one to a crystal that really has none."], "caution": "Some of these results are doubtful; see the notes after them.", "values": {"curie_temperature_K": 23, "mean_field_temperature_K": 55, "curie_weiss_temperature_K": 55, "model_keeps_the_order": true, "magnon_bandwidth_meV": 54, "mean_spins_with_what_they_induce_μB": {"Mo": 1.0}, "chief_couplings": [{"pair": "Mo–Mo", "distance_Å": 3.81, "neighbours": 1, "J_meV": 5.59}, {"pair": "Mo–Mo", "distance_Å": 5.82, "neighbours": 1, "J_meV": 3.96}, {"pair": "Mo–Mo", "distance_Å": 5.88, "neighbours": 1, "J_meV": 3.66}, {"pair": "Mo–Mo", "distance_Å": 6.04, "neighbours": 2, "J_meV": 0.4}, {"pair": "Mo–Mo", "distance_Å": 6.44, "neighbours": 1, "J_meV": -0.08}, {"pair": "Mo–Mo", "distance_Å": 6.55, "neighbours": 2, "J_meV": 0.04}, {"pair": "Mo–Mo", "distance_Å": 6.64, "neighbours": 1, "J_meV": 0.12}, {"pair": "Mo–Mo", "distance_Å": 6.69, "neighbours": 2, "J_meV": 0.07}, {"pair": "Mo–Mo", "distance_Å": 6.8, "neighbours": 1, "J_meV": -0.28}, {"pair": "Mo–Mo", "distance_Å": 7.12, "neighbours": 1, "J_meV": 0.09}]}, "measured": ["Measured on MoCl5 (C2/m): Curie temperature 22 K.", "Measured on MoCl5 (C2/m): Curie-Weiss temperature 15 K (powder).", "Measured on MoCl5 (C2/m): Curie-Weiss temperature 23 K."], "structure": {"cell": {"a": 6.039, "b": 6.549, "c": 8.998, "alpha": 108.37, "beta": 90.77, "gamma": 115.96}, "sites": [["Mo", "2i", 0.1035, 0.2133, 0.2168], ["Cl", "2i", 0.0631, 0.8079, 0.5603], ["Cl", "2i", 0.1283, 0.6291, 0.8568], ["Cl", "2i", 0.2547, 0.1957, 0.9549], ["Cl", "2i", 0.301, 0.9953, 0.2385], ["Cl", "2i", 0.4398, 0.5807, 0.3429]], "relaxed_in": "r²SCAN+U+rVV10 (U = 2.7 eV on Mo)", "starting_structure": "a measured one from the Crystallography Open Database"}, "ground_state": {"method": "r²SCAN+U+rVV10", "program": "dft", "energy_above_hull_meV_per_atom": 0, "magnetic_order": "ferromagnetic", "kind_of_order_is_decided_in_this_method": false}, "notes_on_the_results": {"notes": ["They are fitted to E = −Σ J e·e over pairs of unit vectors, so a positive J favours parallel spins. There are 10 couplings, out to 7.1 Å, which take in those of longer bonds. The fit misses the energies by 0.02 meV per spin, where those energies span 14 meV per spin.", "All of one atom's couplings add up to: Mo +14.1 meV.", "This order isn't quite stable in the model, but cooling it in UppASD finds nothing that is lower by a thousandth of its energy.", "In one direction its order has next to no stiffness, since its layers or chains are hardly coupled or since couplings cancel, and a lone layer or chain of such spins never quite orders. So the Monte Carlo's figure is only an estimate: the temperature at which the order spreads across the finite sample that was simulated, or across one of its layers. Whether and where the real crystal orders would depend on its anisotropy and on quantum fluctuations, which are left out.", "The magnons are from linear spin-wave theory without anisotropy, and some spins twist almost freely, at least in one direction, so no stiffness is given for the long waves.", "The remaining notes are on the crystal's structure and ground state.", "The magnetic order is undecided, since the lowest states are too close to rank with confidence.", "The gap depends on the order: in r²SCAN+U+rVV10 and on the same k-points, another state, with opposed spins and no net moment, has a gap that is 0.21 eV wider.", "A U works against bonds between atoms of Mo or W, and favours moments in their place. In this crystal, atoms of Mo or W have moments, and their polyhedra share edges or faces. Not all such neighbours really bond. But if these do, their moments, their couplings and the gap may be false, and a form with shorter bonds may be more stable.", "The gap in r²SCAN+U+rVV10 may be too narrow, but a U on Mo or W can also open a gap in a crystal that is really a metal."]}, "run_times": {"this_property": ["r²SCAN+U+rVV10 single point, 22 runs (spin-polarised): from 13 s to 26 s (both of those: 24 atoms, 40 k-points) on 16 vCPUs (AMD EPYC), summing to 6.4 min.", "UppASD, classical Heisenberg Monte Carlo temperature scan with the model's ground state and spin waves (2 spins and 13 couplings per cell, supercells of some thousands of spins): 50 s on 16 vCPUs (AMD EPYC).", "Together these used 1.9 vCPU-hours."]}}